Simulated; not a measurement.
{"formula": "Ca2FeAl2Si3O12(OH)", "space_group": "P2_1/m", "property": "refractive index and optical absorption", "method": {"name": "r²SCAN+U by independent particles, moved to HSE06's gap, without excitons, local fields, phonons or spin–orbit coupling", "program": "dft", "known_error": "We have no test on magnets, and in our tests on 54 other crystals with direct gaps over 1.2 eV, it missed the refractive index measured below the gap by 3% on average."}, "notes": ["In a magnet one shift for all transitions is crude, and those within an ion's own shell, which colour many such crystals, are missing.", "The onsets share the error of HSE06's gap. In our tests on 44 magnetic insulators of 3d metals, HSE06 missed the measured gap, mostly an edge of absorption, by 0.7 eV on average, and was usually too wide.", "The remaining notes are on the crystal's structure and ground state.", "In our tests on oxides, the gap in r²SCAN with a U missed measured ones by 0.5 eV on average, and was about as often too wide as too narrow.", "r²SCAN+U can choose the wrong magnetic order, or give one to a crystal that really has none."], "structure": {"cell": {"a": 8.909, "b": 5.651, "c": 10.154, "beta": 115.4}, "sites": [["Ca", "2e", 0.2467, 0.25, 0.3506], ["Ca", "2e", 0.3945, 0.25, 0.0743], ["Fe", "2e", 0.2951, 0.25, 0.7247], ["Al", "2a", 0, 0, 0], ["Al", "2c", 0, 0, 0.5], ["H", "2e", 0.0562, 0.25, 0.8269], ["Si", "2e", 0.6605, 0.25, 0.4521], ["Si", "2e", 0.6862, 0.25, 0.7742], ["Si", "2e", 0.8158, 0.25, 0.1806], ["O", "2e", 0.0515, 0.25, 0.6285], ["O", "2e", 0.0858, 0.25, 0.9311], ["O", "2e", 0.486, 0.25, 0.3164], ["O", "2e", 0.5309, 0.25, 0.8137], ["O", "2e", 0.6211, 0.25, 0.5964], ["O", "2e", 0.9302, 0.25, 0.09], ["O", "2e", 0.9574, 0.25, 0.3537], ["O", "4f", 0.2019, 0.5143, 0.1636], ["O", "4f", 0.2329, 0.507, 0.5392], ["O", "4f", 0.3051, 0.5191, 0.8573]], "relaxed_in": "r²SCAN+U (U = 2.5 eV on Fe)", "starting_structure": "a calculated one from the Materials Project"}, "values": {"refractive_index_at_long_wavelengths": 1.73, "electronic_permittivity": 2.98, "refractive_index_at_589_nm": 1.75, "refractive_index_at_589_nm_by_polarisation": {"at 12° from c": 1.73, "along b": 1.75, "at 38° from a": 1.77}, "birefringence_at_long_wavelengths": 0.029, "birefringence_at_589_nm": 0.035, "abbe_number": 42, "onset_of_direct_absorption_at_1_per_μm_eV": 3.99, "onset_above_band_gap_eV": 0.25, "onset_of_direct_absorption_at_10_per_μm_eV": 4.98, "direct_absorption_at_589_nm_per_μm": 0, "efficiency_of_an_ideal_solar_cell_0.5_μm_thick_by_direct_absorption_percent": 0.1}, "measured": ["Measured: refractive index 1.765 (epidote, at 589 nm, greatest principal value).", "Measured: refractive index 1.755 (epidote, at 589 nm, middle principal value).", "Measured: refractive index 1.74 (epidote, at 589 nm, least principal value).", "Measured: refractive index 1.787 (epidote, at 589 nm, greatest principal value).", "Measured: refractive index 1.768 (epidote, at 589 nm, middle principal value).", "Measured: size of the birefringence 0.045 (epidote)."], "ground_state": {"method": "r²SCAN+U", "program": "dft", "energy_above_hull_meV_per_atom": 0, "magnetic_order": "antiferromagnetic"}, "notes_on_the_results": {"notes": ["Every transition is moved up by 1.12 eV, which makes the least direct gap 3.75 eV, as in HSE06. That is also its band gap.", "The transition across r²SCAN+U's least direct gap is forbidden or nearly so: its Kane energy 2|p|²/m is under 0.01 eV. No transition at that point up to 3.0 eV higher has a mean Kane energy of 1 eV.", "Some polarisation reaches 1 per μm at 3.78 eV, and at 4.48 eV all of them do, a spread of 0.71 eV. The first polarisation lies at 13° from b and the last at 5° from c, 80° apart. In between, the strongest absorption falls back to 0.01 per μm, at 3.88 eV.", "Up to 11 eV, the mean ε₂, smoothed, has a peak of 0.88 at 5.5 eV."]}, "run_times": {"this_property": ["HSE06 single point with band energies (88 atoms, 6 k-points, bands at 6 k-points, spin-polarised): 2.5 min on 32 vCPUs (AMD EPYC).", "r²SCAN+U single point with independent-particle optics (88 atoms, 48 k-points, 278 empty bands, spin-polarised): 59 min on 32 vCPUs (AMD EPYC).", "r²SCAN+U single point with independent-particle optics (88 atoms, 48 k-points, 1 k-point for the optics, 185 empty bands, spin-polarised): 6.1 min on 16 vCPUs (AMD EPYC).", "Together these used 34 vCPU-hours."]}}